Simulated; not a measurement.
{"formula": "RhPtZn", "space_group": "Pm", "property": "plasma frequency and Fermi velocity", "method": {"name": "r²SCAN", "program": "The DFT code and BoltzTraP2 26.3.1", "known_error": "In our tests on 28 metals, its plasma frequencies missed the measured ones by 13% in the median and were mostly too high, most of all in the magnets Fe and FeSn, at 1.7 and 2.6 times the measured."}, "notes": ["BoltzTraP2 interpolated the bands from 1730 irreducible k-points. The sums over the Fermi surface are at 300 K, without spin–orbit coupling. The plasma frequency is Drude's, unscreened. All electrons are taken to have one mean free path λ, which isn't calculated. Correlations that make electrons heavier are left out."], "values": {"plasma_frequency_eV": 5.71, "rms_fermi_velocity_1e5_m_per_s": 5.44, "resistivity_times_mean_free_path_1e-16_ohm_m2": 8.63, "lowest_plasma_frequency_eV": 4.58, "highest_plasma_frequency_eV": 6.62, "resistivity_times_mean_free_path_along_best_axis_1e-16_ohm_m2": 6.5, "resistivity_times_mean_free_path_along_worst_axis_1e-16_ohm_m2": 12.9}, "structure": {"cell": {"a": 4.604, "b": 2.771, "c": 6.686, "beta": 98.66}, "sites": [["Rh", "1a", 0, 0, 0], ["Rh", "1b", 0.2242, 0.5, 0.331], ["Pt", "1a", 0.4638, 0, 0.681], ["Pt", "1a", 0.727, 0, 0.335], ["Zn", "1b", 0.5004, 0.5, 0.0111], ["Zn", "1b", 0.9626, 0.5, 0.665]], "relaxed_in": "r²SCAN", "starting_structure": "a calculated one from the Alexandria database"}, "ground_state": {"method": "r²SCAN", "program": "dft", "energy_above_hull_meV_per_atom": 63, "magnetic_order": "none"}, "notes_on_the_results": {"notes": ["The plasma frequency is 6.62 eV along b, 5.74 at 23° from a and 4.58 at 5° from [101], with a root mean square of 5.71. On their own k-mesh, these sums have 0.59 states per eV and atom at the Fermi level.", "The resistivity times λ is 6.50 × 10⁻¹⁶ Ω m² along b, 8.60 at 24° from [10−1] and 12.9 at 3° from [101], with a harmonic mean of 8.63."]}, "run_times": {"this_property": ["r²SCAN single point with band energies (6 atoms, 490 k-points, bands at 230 k-points): 35 s on 4 vCPUs (Intel Xeon).", "r²SCAN single point with band energies, 5 runs (6 atoms, 490 k-points): from 10 s (bands at 648 k-points) to 21 s (bands at 320 k-points) on 16 vCPUs, summing to 69 s.", "BoltzTraP2, band interpolation and Boltzmann transport, 3 runs (6 atoms, 8 bands): from 6 s (230 irreducible k-points) to 18 s (1,730 irreducible k-points) on 4 vCPUs (AMD EPYC), summing to 34 s.", "Together these used 23 vCPU-minutes."]}}